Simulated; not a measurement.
{"formula": "BaLaCoTaO6", "space_group": "Cm", "property": "Bader charges", "method": {"name": "r²SCAN+U (U = 2.3 eV on Co), with Bader's analysis of the density", "program": "our DFT code", "known_error": "In our tests on over 100 crystals, our DFT code's and VASP's mean charges of an element differed by 0.01 e in the median, and by about 0.3 e at most, in perchlorates, where our DFT code's match a calculation with all the electrons."}, "notes": ["A Bader charge is not an oxidation state: in a salt it's usually smaller, and in an alloy it also counts how the atoms share the space.", "Our own script averages the atoms' charges, and gives any maximum of the density on a bond between two like atoms of a non-metal or metalloid to those atoms.", "The values leave out spin–orbit coupling.", "The remaining notes are on the crystal's structure and ground state.", "In our tests on oxides, the gap in r²SCAN with a U missed measured ones by 0.5 eV on average, and was about as often too wide as too narrow.", "r²SCAN+U can choose the wrong magnetic order, or give one to a crystal that really has none."], "values": {"mean_charges_e": {"Ba": 1.57, "La": 2.17, "Co": 1.42, "Ta": 2.94, "O": -1.35}, "mean_basin_volumes_Å3": {"Ba": 20.7, "La": 18.5, "Co": 9.1, "Ta": 8.8, "O": 12.6}}, "structure": {"cell": {"a": 9.898, "b": 5.73, "c": 5.745, "beta": 125.54}, "sites": [["Ba", "2a", 0, 0, 0], ["La", "2a", 0.497, 0, 0.513], ["Co", "2a", 0.7491, 0, 0.2506], ["Ta", "2a", 0.2483, 0, 0.7487], ["O", "2a", 0.0082, 0, 0.4622], ["O", "2a", 0.4906, 0, 0.083], ["O", "4b", 0.214, 0.2571, 0.9405], ["O", "4b", 0.2894, 0.2292, 0.5338]], "relaxed_in": "r²SCAN+U (U = 2.3 eV on Co)", "starting_structure": "a calculated one from the Alexandria database"}, "ground_state": {"method": "r²SCAN+U", "program": "our DFT code", "energy_above_hull_meV_per_atom": 30, "magnetic_order": "antiferromagnetic"}, "run_times": {"this_property": ["Our DFT code, r²SCAN+U single point with Bader charges (20 atoms, 192 k-points, spin-polarised): 62 s on 16 vCPUs (AMD EPYC)."]}}